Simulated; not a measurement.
{"formula": "PtAg4Au7", "space_group": "P-1", "property": "relaxed structure and formation energy", "method": {"name": "r²SCAN", "program": "dft", "known_error": "On alloys and other crystals with few anions or none in our tests, it missed measured formation enthalpies by 0.05 eV per atom and volumes by 1.5% on average. Its competing phases and elements may have used any of our builds. Put on one zero, their energies agreed within 0.13 meV per atom in nine of ten, but about one magnetic run in fifty ended in another state."}, "notes": ["A learned potential took the relaxation's first steps, and DFT finished it. No distortion of lower symmetry was looked for, except any that an order of spins or orbitals brings, so the crystal may be unstable against one.", "The values with spin–orbit coupling rest on a further run, with no atom moved. All the others leave it out.", "The hull is built from a list of measured and predicted phases of these elements, in the same method. Most of those were relaxed by a learned potential and then loosely by DFT, which in a few left the potential's cell as it was.", "In our tests the cohesive energies of 22 transition metals missed by 0.4 eV per atom on average, and a compound carries its elements' errors in proportion.", "The states at the Fermi level are averaged over about 0.1 eV.", "A label such as Ag1 counts that element's sites, in the structure's order.", "The formation energy is relative to fcc Pt, fcc Ag and fcc Au.", "Our list of phases has no other structure of this formula, so none was compared."], "structure": {"cell": {"a": 5.777, "b": 6.463, "c": 6.492, "alpha": 72.85, "beta": 77.56, "gamma": 63.48}, "sites": [["Pt", "1a", 0, 0, 0], ["Ag", "2i", 0.1669, 0.3326, 0.6657], ["Ag", "2i", 0.4157, 0.8337, 0.6674], ["Au", "1d", 0.5, 0, 0], ["Au", "2i", 0.0849, 0.1644, 0.33], ["Au", "2i", 0.2476, 0.5046, 0.0011], ["Au", "2i", 0.3309, 0.6676, 0.3342]], "relaxed_in": "r²SCAN", "before_relaxation": {"source": "a calculated one from the Alexandria database", "space_group": "P-1", "cell": {"a": 5.799, "b": 6.502, "c": 6.586, "alpha": 73.32, "beta": 78.25, "gamma": 63.66}, "sites": [["Pt", "1a", 0, 0, 0], ["Ag", "2i", 0.1671, 0.3326, 0.6662], ["Ag", "2i", 0.4156, 0.8335, 0.6676], ["Au", "1d", 0.5, 0, 0], ["Au", "2i", 0.0851, 0.1641, 0.3297], ["Au", "2i", 0.2474, 0.5045, 0.0011], ["Au", "2i", 0.3306, 0.6678, 0.334]]}}, "values": {"formation_energy_eV_per_atom": -0.054, "energy_above_hull_meV_per_atom": 12, "cohesive_energy_eV_per_atom": 3.48, "band_gap_eV": 0.0, "states_at_fermi_level_per_eV_per_atom": 0.24, "unenhanced_sommerfeld_coefficient_mJ_per_K2_per_mol_of_atoms": 0.57, "density_g_per_cm3": 16.15, "volume_Å3_per_atom": 17.18, "magnetic_order": "none", "formation_energy_with_spin_orbit_eV_per_atom": -0.051, "band_gap_with_spin_orbit_eV": 0.0, "states_at_fermi_level_with_spin_orbit_per_eV_per_atom": 0.25, "dimensions_of_bonding": 3, "is_polar": false, "nearest_neighbours_Å": {"Pt–Au": 2.86, "Au–Au": 2.87, "Ag–Au": 2.88}, "neighbours": {"Pt": "8 Au (2 at 2.86, 2 at 2.87 and 4 at 2.89 Å) and 4 Ag (2 at 2.90 and 2 at 2.91 Å) [cuboctahedron]", "Ag1 and Ag2": "8 Au at 2.88 to 2.92 Å, 3 Ag at 2.88 to 2.91 Å and 1 Pt at 2.90 to 2.91 Å [cuboctahedron]", "Au1": "6 Au (2 at 2.88, 2 at 2.91 and 2 at 2.92 Å), 2 Pt at 2.89 Å and 4 Ag (2 at 2.89 and 2 at 2.90 Å) [cuboctahedron]", "Au2 and Au4": "6 Au at 2.87 to 2.94 Å, 1 Pt at 2.87 to 2.89 Å and 5 Ag at 2.88 to 2.92 Å [cuboctahedron]", "Au3": "1 Pt at 2.86 Å, 7 Au at 2.87 to 2.94 Å and 4 Ag (3 at 2.90 and 1 at 2.92 Å) [cuboctahedron]"}, "lowest_mixture_of_other_formulas": [{"formula": "AgAu3", "space_group": "Pm-3m", "share_of_atoms": 0.556, "formation_energy_eV_per_atom": -0.06, "structure_is_from": "the Materials Project"}, {"formula": "Ag2Au3", "space_group": "P4/m", "share_of_atoms": 0.278, "formation_energy_eV_per_atom": -0.071, "structure_is_from": "OQMD"}, {"formula": "PtAg", "space_group": "R-3m", "share_of_atoms": 0.167, "formation_energy_eV_per_atom": -0.082, "structure_is_from": "the Materials Project"}], "energy_above_that_mixture_meV_per_atom": 12}, "notes_on_the_results": {"notes": ["No lower state came from starting with parallel or opposed spins."]}, "run_times": {"relaxation_and_ground_state": ["The learned potential PET-MAD, first guess at the structure, which DFT may not use (12 atoms): 10 s on 4 vCPUs (Intel Xeon).", "r²SCAN single point (12 atoms, 48 k-points, spin-polarised): 50 s on 4 vCPUs (Intel Xeon).", "r²SCAN single point, 12 runs: from 6 s (12 atoms, 180 k-points, light settings) to 42 s (12 atoms, 504 k-points) on 16 vCPUs, summing to 3.7 min.", "r²SCAN relaxation, 2 runs (12 atoms, 5 steps): 13 s (210 k-points) and 30 s (504 k-points) on 16 vCPUs (AMD EPYC).", "r²SCAN single point with band energies (12 atoms, 240 k-points, bands at 574 k-points): 20 s on 16 vCPUs (AMD EPYC).", "r²SCAN single point with density of states (12 atoms, 100 k-points, 800-point k-mesh for the density of states): 19 s on 16 vCPUs (Intel Xeon).", "r²SCAN+SOC single point with density of states (12 atoms, 100 k-points, 800-point k-mesh for the density of states): 61 s on 16 vCPUs (AMD EPYC).", "Together these used 1.7 vCPU-hours."]}}